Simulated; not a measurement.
{"formula": "Hf2Zr3In", "space_group": "Pmc2_1", "property": "Bader charges", "method": {"name": "r²SCAN, with Bader's analysis of the density", "program": "our DFT code", "known_error": "In our tests on over 100 crystals, our DFT code's and VASP's mean charges of an element differed by 0.01 e in the median, and by about 0.3 e at most, in perchlorates, where our DFT code's match a calculation with all the electrons."}, "notes": ["Sites are numbered by element in the order of the structure's list, and are given only where an element's atoms differ by 0.05 e or more.", "A Bader charge is not an oxidation state: in a salt it's usually smaller, and in an alloy it also counts how the atoms share the space.", "Our own script averages the atoms' charges, and gives any maximum of the density on a bond between two like atoms of a non-metal or metalloid to those atoms.", "Electrons between the atoms, as in an electride, count as an atom's unless the density has a maximum there.", "The values leave out spin–orbit coupling."], "structure": {"cell": {"a": 5.175, "b": 9.407, "c": 5.605}, "sites": [["Hf", "2a", 0, 0.0857, 0], ["Hf", "2b", 0.5, 0.2545, 0.1498], ["Zr", "2a", 0, 0.2437, 0.5004], ["Zr", "2a", 0, 0.4291, 0.9432], ["Zr", "2b", 0.5, 0.0819, 0.6772], ["In", "2b", 0.5, 0.4158, 0.6338]], "relaxed_in": "r²SCAN", "starting_structure": "a calculated one from the Alexandria database"}, "values": {"mean_charges_e": {"Hf": -0.15, "Zr": 0.48, "In": -1.15}, "charges_of_unlike_sites_e": {"Hf1": -0.18, "Hf2": -0.12, "Zr1": 0.33, "Zr2": 0.59, "Zr3": 0.53}, "mean_basin_volumes_Å3": {"Hf": 24.4, "Zr": 20.3, "In": 26.7}}, "ground_state": {"method": "r²SCAN", "program": "our DFT code", "energy_above_hull_meV_per_atom": 85, "magnetic_order": "none"}, "run_times": {"this_property": ["Our DFT code, r²SCAN single point with Bader charges (12 atoms, 336 k-points): 46 s on 16 vCPUs (Intel Xeon)."]}}